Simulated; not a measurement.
{"material": "amorphous Sb₂₀Ge₁₄Se₅₀Te₁₆", "nominal_atomic_percent": {"Ge": 14.0, "Sb": 20.0, "Se": 50.0, "Te": 16.0}, "how_its_cells_were_made": "A learned potential (a NEP) cooled 6 melts of about 100 atoms (starting temperature 1200 K) at 0.7 K/ps, under 0.3 GPa, and another, PET-MAD, annealed them. VASP, in r²SCAN+rVV10 without spin, then relaxed each glass's atoms and volume at 0 K. The melts were cooled under a load, which was chosen to bring six trial glasses near their measured densities. So fast a quench leaves more disorder than a real glass has, and the composition may really crystallise or unmix.", "cell": "Number 4 of 6. One cell's values scatter about the glass's.", "atoms_in_the_cell": {"Ge": 14, "Sb": 20, "Se": 50, "Te": 16}, "structure": {"method": "A learned potential's quench, last relaxed in r²SCAN+rVV10 by our DFT code.", "cubic_cell_side_angstrom": 14.695, "positions_angstrom": {"Ge": [[1.61, 10.35, 1.87], [10.24, 8.87, 3.26], [9.0, 1.89, 12.92], [6.63, 12.74, 6.87], [13.9, 12.18, 11.39], [4.73, 9.79, 11.37], [1.24, 9.95, 13.45], [1.06, 3.2, 5.71], [8.76, 1.16, 7.29], [5.2, 14.3, 1.58], [0.65, 5.0, 10.95], [12.08, 6.14, 1.3], [3.65, 14.24, 4.91], [1.57, 1.49, 10.17]], "Sb": [[13.34, 5.67, 7.22], [12.59, 0.81, 6.09], [4.61, 3.43, 2.72], [3.64, 2.29, 13.31], [9.57, 5.45, 13.84], [14.44, 3.75, 14.27], [6.34, 13.35, 10.58], [2.98, 7.66, 8.61], [11.25, 10.0, 0.01], [9.57, 9.99, 6.53], [11.93, 0.13, 11.09], [14.33, 9.55, 8.14], [7.99, 10.83, 12.72], [5.2, 7.21, 4.18], [11.93, 13.4, 1.86], [0.27, 12.23, 4.92], [4.02, 6.52, 0.57], [7.98, 3.7, 9.92], [4.91, 10.23, 0.77], [6.97, 7.08, 8.13]], "Se": [[10.72, 3.5, 12.5], [4.89, 12.97, 8.47], [9.06, 7.87, 5.08], [5.5, 4.4, 0.43], [12.32, 7.74, 3.0], [12.85, 8.14, 6.52], [1.08, 5.55, 6.1], [11.85, 6.71, 13.7], [5.01, 0.12, 13.99], [1.87, 2.55, 0.56], [0.62, 5.91, 13.12], [0.04, 2.95, 3.62], [13.45, 11.69, 6.91], [2.57, 8.84, 11.77], [14.41, 2.83, 11.01], [6.43, 8.69, 12.6], [10.15, 9.48, 12.43], [6.95, 2.85, 12.25], [3.01, 4.88, 10.79], [9.43, 14.53, 11.82], [1.19, 12.26, 10.06], [1.8, 9.1, 6.76], [2.61, 0.33, 11.9], [1.06, 8.44, 0.58], [6.09, 7.93, 1.41], [14.07, 6.53, 9.63], [6.37, 1.43, 2.56], [3.64, 10.31, 3.04], [11.92, 12.4, 10.11], [3.07, 6.2, 3.02], [13.83, 9.98, 12.36], [8.8, 13.47, 7.58], [9.14, 8.92, 1.2], [8.63, 5.09, 7.28], [10.19, 4.76, 1.58], [4.64, 12.03, 12.12], [5.0, 9.32, 9.03], [1.8, 11.91, 0.01], [13.61, 13.9, 12.97], [6.08, 14.18, 5.05], [14.3, 2.33, 7.4], [3.03, 14.24, 2.57], [7.02, 10.52, 6.09], [7.9, 11.32, 10.18], [9.47, 8.36, 9.03], [14.25, 5.29, 1.68], [10.36, 12.43, 0.05], [14.51, 10.23, 3.37], [6.45, 5.77, 10.31], [11.02, 10.9, 4.2]], "Te": [[10.02, 13.63, 4.06], [10.44, 6.04, 8.87], [2.81, 12.08, 6.13], [3.17, 3.16, 8.9], [0.47, 14.35, 8.7], [6.81, 12.19, 1.6], [9.05, 1.38, 0.78], [9.13, 1.72, 4.63], [14.66, 0.37, 3.95], [4.48, 5.97, 6.83], [10.86, 2.02, 8.48], [11.64, 2.93, 4.52], [11.81, 1.25, 0.68], [3.46, 2.05, 5.81], [6.68, 4.79, 4.13], [6.49, 1.93, 8.24]]}}, "density": {"method": "The volume that VASP's r²SCAN+rVV10 gave after the learned potential's quench.", "known_error": "It was about 4% under the measured density in 32 chalcogenide glasses and films.", "g_per_cm3": 4.94}, "thermal_conductivity": {"method": "Calculated by the harmonic theory of Allen and Feldman, in r²SCAN+rVV10 without spin, by our plane-wave PAW DFT code. That relaxed the cell's atoms again at its volume, to 0.003 eV/Å, and found its force constants by perturbation theory, at 300 eV and Γ. They were interpolated to 4×4×4 wavevectors, with the long-ranged forces of the Born charges. A mode's diffusivity sums its couplings to the others by the heat flux, and we gave that sum's delta function a Gaussian's standard deviation of 0.34 meV, which is four spacings of the lower half of the modes. The modes have Bose–Einstein statistics, and the structure is frozen at every temperature. Anharmonicity, the long free paths of sound waves, any electrons' heat and a film's interfaces are left out.", "known_error": "It usually reads low, and it failed its check on changes. For about 35 chalcogenide glasses and films at room temperature, it gave a median of about 0.75 of the measured value, and 0.6 to 1.15 for eight in ten. Most bulk selenides read about 0.7, as did Ge₂Sb₂Te₅, the best-measured film, while one laboratory's films and two Te-rich glasses mostly read high. It followed the changes among bulk Ge–Ga–Se glasses, but among like tellurides it did worse than assuming none. Other temperatures are unchecked, and many such glasses soften or crystallise below 600 K.", "at_300_k_w_per_m_k": 0.145, "along_x_y_and_z_at_300_k_w_per_m_k": [0.126, 0.157, 0.154], "by_temperature_w_per_m_k": {"100 K": 0.133, "150 K": 0.14, "200 K": 0.143, "250 K": 0.144, "300 K": 0.145, "400 K": 0.146, "500 K": 0.147, "600 K": 0.147}}, "dielectric_response": {"method": "Perturbation theory in r²SCAN+rVV10 by our DFT code, on one shifted k-point, with the ions' part from the harmonic modes at Γ. One soft mode can dominate that part in a cell.", "known_error": "These weren't checked against measurements, and defect levels in a quenched cell's gap can inflate them. In 99 chalcogenide cells the electronic constant was a median 6% above that of a method in VASP, and the static one 9%. In this cell, the program warned that the k-points may be too few for this response.", "electronic_dielectric_constant": 9.35, "static_dielectric_constant": 17.0, "mean_born_charges_e": {"Ge": 2.6, "Sb": 2.82, "Se": -1.69, "Te": -0.53}}, "run_times": ["r²SCAN+rVV10 relaxation, perturbation theory with a field and Allen–Feldman sums in our DFT code (100 atoms): 1,147 s on 16 vCPUs (AMD EPYC)."]}